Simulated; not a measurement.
{"formula": "HfO2", "space_group": "Pca2_1", "property": "a dopant's or impurity's charge states, levels and formation energy", "of": {"defect": "interstitial H"}, "series": ["Guests between the atoms in HfO2 (Pca2_1)", "H between the atoms in different crystals"], "results": {"r²SCAN": {"method": {"name": "r²SCAN supercell at one k-point, searched from several starting structures in PBEsol, with more supplied afterwards, corrected for its size, and set against HSE06's band edges, with the energies of the states that are stable or nearly so from a larger supercell of 192 atoms", "program": "VASP 6.6.1 for the supercells and the alignment of the band edges, and our DFT code for the host's permittivities, gap in HSE06 and competing phases, with our own scripts for the search, the relaxations and the size correction", "known_error": "As it's run here, 10 levels of interstitial hydrogen were 0.07 eV from measured ones on average, or 25% of their mean depth, and mostly too deep. The tests of the method as it's run here weren't blind: the calculation, and our rules for which values count, were refined after results on those cases had been seen, though nothing was fitted to them. With earlier builds and no larger supercell, a blind test passed our mark on hydrogen in eight semiconductors, whose depths were 0.07 eV from measured ones on average (17% of the mean depth). In wide gaps hydrogen came out deep where a shallow state is also seen. Formation energies were checked only for 8 interstitial 3d metals in Si, and were 0.43 eV (16%) from measured ones on average, and mostly too low.", "formation_energies": "They are VASP's, all lowered by 0.03 eV, which is our DFT code's difference from it on single points at a charge of +1, each with its own elements. That is because VASP's PAW files here are lighter."}, "values": {"host_band_gap_in_HSE06_eV": 6.08, "stable_charges": [1, -1], "further_charges_may_be_stable": true, "transition_levels": [{"charges": "+1/-1", "above_valence_band_eV": 3.91, "below_conduction_band_eV": 2.17}], "formation_energy_with_fermi_level_at_valence_band_top_eV": {"+1": -1.8, "-1": 6.02}, "formation_energy_with_fermi_level_in_mid_gap_eV": 1.24, "growth_for_these_energies": {"favours_the_defect": "most", "chemical_potentials_from_elements_at_0_K_eV": {"H": -0.71}, "in_equilibrium_with": ["H₂ gas at 1000 K and 1 bar"]}}, "bader_charges": {"method": "Bader's partition of r²SCAN's density in our DFT code, on VASP's structures and spins, in units of e. They are usually much smaller than formal charges.", "by_the_cell's_charge": {"+1": {"guest": 0.58, "nearest_neighbours": [{"element": "O", "count": 1, "mean_charge": -1.31, "in_the_perfect_crystal": -1.36}]}, "−1": {"guest": -0.54, "nearest_neighbours": [{"element": "Hf", "count": 2, "mean_charge": 2.66, "in_the_perfect_crystal": 2.74}, {"element": "O", "count": 4, "mean_charge": -1.36, "in_the_perfect_crystal": -1.37}]}, "−3": {"guest": -0.61, "nearest_neighbours": [{"element": "Hf", "count": 4, "mean_charge": 2.48, "in_the_perfect_crystal": 2.74}, {"element": "O", "count": 3, "mean_charge": -1.36, "in_the_perfect_crystal": -1.37}]}}}, "second_code": {"method": "Our DFT code repeated the stable states in r²SCAN as single points on VASP's structures and spins, with its own PAW files and its own energies of the elements. It then searched each for a lower electronic state, with the spin free and the atoms held. The structures, the band edges, any change in a larger supercell and any hydrogen-like estimate are taken from the first calculation, so those aren't checked.", "levels_above_valence_band": {"(+1/−1)": {"VASP_eV": 3.91, "dft_eV": 3.95, "difference_as_percent_of_the_gap": 0.6}}, "formation_energy_from_the_elements_in_mid_gap": {"VASP_eV": 0.56, "dft_eV": 0.53, "difference_as_percent": -5.9}, "search_by_charge": {"+1": "It found no state more than 0.05 eV lower.", "−1": "It found no state more than 0.05 eV lower.", "−3": "It found no state more than 0.05 eV lower."}}}, "HSE06": {"method": {"name": "HSE06 supercell at one k-point, with the atoms relaxed from where r²SCAN left them after a search in PBEsol, and from the structures that were supplied afterwards, and corrected for its size, with r²SCAN's changes of energy in a larger supercell of 192 atoms", "program": "Our DFT code, after the semilocal runs in VASP 6.6.1, with our own scripts for the search, the relaxations and the size correction", "known_error": "As it's run here, 10 levels of interstitial hydrogen were 0.06 eV from measured ones on average, or 23% of their mean depth. The tests of the method as it's run here weren't blind: the calculation, and our rules for which values count, were refined after results on those cases had been seen, though nothing was fitted to them. With an earlier build of VASP, no larger supercell and the atoms held, a blind test passed our mark on hydrogen in eight semiconductors, whose depths were 0.09 eV from measured ones on average (20% of the mean depth). In wide gaps hydrogen came out deep where a shallow state is also seen."}, "values": {"host_band_gap_eV": 6.09, "stable_charges": [1, -1], "further_charges_may_be_stable": true, "transition_levels": [{"charges": "+1/-1", "above_valence_band_eV": 4.05, "below_conduction_band_eV": 2.04}]}}, "DD-RSH-CAM": {"method": {"name": "DD-RSH-CAM supercell at one k-point, with the atoms relaxed from where r²SCAN left them after a search in PBEsol, and from the structures that were supplied afterwards, and corrected for its size, with r²SCAN's changes of energy in a larger supercell of 192 atoms", "program": "Our DFT code, after the semilocal runs in VASP 6.6.1, with our own scripts for the search, the relaxations and the size correction", "known_error": "As it's run here, 10 levels of interstitial hydrogen were 0.18 eV from measured ones on average, or 67% of their mean depth, and mostly too deep. We count that as a miss. The tests of the method as it's run here weren't blind: the calculation, and our rules for which values count, were refined after results on those cases had been seen, though nothing was fitted to them. With an earlier build of VASP, no larger supercell and the atoms held, a blind test passed our mark on hydrogen in eight semiconductors, whose depths were 0.13 eV from measured ones on average (29% of the mean depth). In wide gaps hydrogen came out deep where a shallow state is also seen."}, "values": {"host_band_gap_eV": 7.12, "stable_charges": [1, -1], "further_charges_may_be_stable": true, "transition_levels": [{"charges": "+1/-1", "above_valence_band_eV": 4.76, "below_conduction_band_eV": 2.36}]}}}, "formation_energy_from_the_elements_in_mid_gap": {"about": "The guest comes from its element at 0 K, and any atom that it replaces returns to its own, so no compound limits their chemical potentials. The Fermi level is in the middle of HSE06's gap, and each method has its own lowest charge there. The elements have r²SCAN's structures and magnetic orders in each method, but for weak moments and moves worth under 0.05 eV, and any change that r²SCAN found in a larger supercell is added in each. Unless it's noted otherwise, the r²SCAN and rev-vdW-DF2 values are VASP's, shifted by our DFT code's difference from it on single points in r²SCAN. The HSE06 value comes from the same code and supercells as its levels, with no dispersion forces. The rev-vdW-DF2 value comes from single points in VASP on r²SCAN's structures and spins, at each charge within 0.5 eV of the lowest in r²SCAN. HSE06's and rev-vdW-DF2's formation energies haven't been checked against measurements.", "r²SCAN": {"program": "VASP, shifted towards our DFT code", "charge": 1, "energy_eV": 0.53}, "HSE06": {"program": "our DFT code", "charge": 1, "energy_eV": 0.41, "by_charge_with_fermi_level_at_valence_band_top_eV": {"+1": -2.63, "−1": 5.47}}, "rev-vdW-DF2": {"program": "VASP, shifted towards our DFT code", "charge": 1, "energy_eV": 0.6}, "agreement": {"on_the_sign": "they agree", "spread_eV": 0.19, "spread_as_percent_of_the_mean_size": 37}}, "explaining_quantities": {"about": "These are for the first supercell, and the charges that came out stable, except those whose energy is only an estimate. Each functional relaxes from the last one's structure, and stops once it's predicted to gain under 8 meV more (16 in r²SCAN, after its first step), so distances may be a few hundredths of an Å off its own minimum, or still the last one's. One k-point can split bonds that should be equal, by as much as 6% for a soft centre in a narrow gap, and so a splitting of that size doesn't show a real distortion. A guest's move off its site may be false too. Orbitals are Kohn–Sham ones at the supercell's one k-point, which misses the band edges, and count from that functional's own valence-band top with no correction for the cell's charge, so they aren't transition levels. The nearest atoms needn't all be bonded.", "host_band_edges_on_r²SCAN's_structure_with_the_mean_potentials_aligned": {"r²SCAN": {"valence_band_top_eV": 0.0, "conduction_band_bottom_eV": 4.9}, "HSE06": {"valence_band_top_eV": -0.73, "conduction_band_bottom_eV": 5.36}}, "host_static_permittivity_in_r²SCAN_principal_values": [19.2, 22.0, 23.7], "r²SCAN": {"moments_and_shares": "within VASP's atomic spheres", "by_charge": {"+1": {"nearest_atoms_Å": {"O": [0.98, 1.92, 2.23], "Hf": [2.37]}, "largest_move_of_a_host_atom_Å": 0.17, "the_cell's_moment_μB": 0, "highest_filled_orbital": {"eV": -0.12, "percent_on_the_guest": 0}, "lowest_empty_orbital": {"eV": 4.94, "percent_on_the_guest": 0}}, "-1": {"nearest_atoms_Å": {"Hf": [1.92, 1.99], "O": [2.1, 2.12, 2.27, 2.28, 2.36]}, "largest_move_of_a_host_atom_Å": 0.53, "the_cell's_moment_μB": 0, "highest_filled_orbital": {"eV": 0.68}, "lowest_empty_orbital": {"eV": 4.97, "percent_on_the_guest": 0}}, "-3": {"is_settled": false, "no_atom_moved_in_this_functional": true, "nearest_atoms_Å": {"Hf": [2.04, 2.04, 2.43, 2.49], "O": [2.18, 2.29, 2.38, 2.54]}, "largest_move_of_a_host_atom_Å": 1.38, "the_cell's_moment_μB": 0, "highest_filled_orbital": {"eV": 3.71, "percent_on_the_guest": 0}, "lowest_empty_orbital": {"eV": 4.99, "percent_on_the_guest": 0}}}}, "HSE06": {"moments_and_shares": "Hirshfeld's and Voronoi's, in our DFT code", "by_charge": {"+1": {"nearest_atoms_Å": {"O": [0.97, 1.94, 2.23], "Hf": [2.39]}, "largest_move_of_a_host_atom_Å": 0.17, "the_cell's_moment_μB": 0, "highest_filled_orbital": {"eV": -0.12, "percent_on_the_guest": 0}, "lowest_empty_orbital": {"eV": 6.12, "percent_on_the_guest": 1}}, "-1": {"nearest_atoms_Å": {"Hf": [1.95, 2.0, 2.43], "O": [2.1, 2.12, 2.26, 2.31, 2.37]}, "largest_move_of_a_host_atom_Å": 0.54, "the_cell's_moment_μB": 0, "highest_filled_orbital": {"eV": 0.96, "percent_on_the_guest": 36}, "lowest_empty_orbital": {"eV": 6.17, "percent_on_the_guest": 1}}, "-3": {"is_settled": false, "nearest_atoms_Å": {"Hf": [2.04, 2.05, 2.42, 2.47], "O": [2.18, 2.28, 2.36]}, "largest_move_of_a_host_atom_Å": 1.37, "the_cell's_moment_μB": 0, "highest_filled_orbital": {"eV": 4.19, "percent_on_the_guest": 4}, "lowest_empty_orbital": {"eV": 6.17, "percent_on_the_guest": 1}}}}, "DD-RSH-CAM": {"moments_and_shares": "Hirshfeld's and Voronoi's, in our DFT code", "by_charge": {"+1": {"nearest_atoms_Å": {"O": [0.95, 1.95, 2.23], "Hf": [2.37]}, "largest_move_of_a_host_atom_Å": 0.17, "the_cell's_moment_μB": 0, "highest_filled_orbital": {"eV": -0.12, "percent_on_the_guest": 0}, "lowest_empty_orbital": {"eV": 7.15, "percent_on_the_guest": 0}}, "-1": {"nearest_atoms_Å": {"Hf": [1.96, 2.01, 2.44], "O": [2.11, 2.12, 2.27, 2.3, 2.36]}, "largest_move_of_a_host_atom_Å": 0.53, "the_cell's_moment_μB": 0, "highest_filled_orbital": {"eV": 1.13, "percent_on_the_guest": 39}, "lowest_empty_orbital": {"eV": 7.19, "percent_on_the_guest": 1}}, "-3": {"is_settled": false, "nearest_atoms_Å": {"Hf": [2.05, 2.06, 2.44, 2.45], "O": [2.19, 2.28, 2.36, 2.56]}, "largest_move_of_a_host_atom_Å": 1.38, "the_cell's_moment_μB": 0, "highest_filled_orbital": {"eV": 4.58, "percent_on_the_guest": 4}, "lowest_empty_orbital": {"eV": 7.2, "percent_on_the_guest": 1}}}}}, "structure": {"host": {"relaxed_in": "r²SCAN", "relaxed_by": "our DFT code", "cell": {"a": 5.246, "b": 5.03, "c": 5.059}, "sites": [["Hf", "4a", 0.0325, 0.2329, 0], ["O", "4a", 0.1329, 0.4299, 0.3604], ["O", "4a", 0.2322, 0.9611, 0.75]], "starting_structure": "a calculated one from the Materials Project"}, "defect_in_r²SCAN": {"supercell_vectors_Å": [[10.492, 0.0, 0.0], [5.246, -10.06, 0.0], [5.246, 0.0, -10.118]], "the_16_nearest_atoms_from_the_guest_by_charge_Å": {"+1": [["O", -0.75, -0.57, -0.29], ["O", 1.03, 1.34, -0.91], ["O", 1.77, -1.3, -0.34], ["Hf", -0.31, 0.46, -2.31], ["O", 1.27, 1.36, 1.6], ["Hf", 0.09, -2.43, 0.38], ["O", -1.56, 1.71, -0.94], ["O", 0.56, -1.3, 2.15], ["O", -1.34, 1.75, 1.59], ["Hf", -2.66, 0.45, 0.38], ["Hf", 2.7, 0.38, 0.36], ["Hf", 0.03, 2.76, 0.36], ["Hf", -0.31, 0.39, 2.89], ["O", -2.06, -0.59, 2.16], ["O", 0.57, -1.27, -2.89], ["O", -2.04, -0.58, -2.89]], "-1": [["Hf", -0.18, -0.09, 1.91], ["Hf", 1.94, -0.03, -0.44], ["O", 0.96, -1.67, 0.84], ["O", 0.51, 1.26, -1.62], ["O", -1.84, -1.11, 0.75], ["O", 1.58, 0.94, 1.35], ["O", -1.09, 1.66, 1.28], ["Hf", -0.52, -2.32, -0.5], ["O", 1.01, -1.36, -1.78], ["O", -1.57, -0.98, -1.8], ["Hf", -0.53, 2.64, -0.52], ["O", -2.25, 1.63, -1.24], ["Hf", -0.19, -0.02, -3.11], ["Hf", -3.16, -0.05, -0.51], ["O", 2.98, 1.6, -1.18], ["O", 3.46, -1.01, 0.73]], "-3, not settled": [["Hf", -0.88, 1.05, 1.51], ["Hf", -0.74, -1.43, -1.26], ["O", -0.62, -0.97, 1.85], ["O", 0.97, -0.42, -2.03], ["O", 0.56, 2.31, 0.11], ["Hf", 1.39, -1.16, 1.62], ["Hf", 1.84, 1.21, -1.17], ["O", -1.63, 0.26, -1.92], ["O", 2.56, 0.08, 0.4], ["O", 0.53, -2.57, 0.08], ["O", -2.74, 0.23, 0.64], ["O", -2.09, -2.4, 0.04], ["O", 0.23, 2.26, -2.42], ["O", -2.12, 2.62, 0.1], ["O", 0.25, 2.36, 2.68], ["Hf", -3.33, 1.25, -1.12]]}}}, "notes": {"on all the methods": ["Charges from +1 to −3 were calculated, in a supercell of 96 atoms whose images lie 10.5 Å apart. There, at one mean-value k-point, away from Γ, VASP relaxed 47 defect structures with PBEsol, and then, with r²SCAN, the best at each charge that the defect held. A relaxation stops, often at its first step in the second functional, once it is predicted to gain under 4 meV more in the first or 8 meV in the second (16 after its first step), and that gain is counted. One that runs out of steps may have up to 50 meV left. The size correction (after Kumagai and Oba) uses a static permittivity of 19 to 24 by axis. Of the structures in PBEsol, 24 began from random places, at charges of +1 and −1, and one of these came to no usable end. Where PBEsol left other forms near the best there, the lowest few were relaxed in r²SCAN too. Last, four in PBEsol began from the best structure of a nearby charge. That stage found no clearly lower state that is counted. After all that, two more structures were supplied, since other runs of ours suggested a lower state or a further stable charge. At −2 and −3 there were two that we had reached by relaxations, at this charge or others, from a starting structure with the guest in a host atom's place and that atom beside it. Each was relaxed in r²SCAN in the first supercell and, if it was sound there, in the larger one, which decides. At −2 and −3 it gave the only state that the defect holds by itself in r²SCAN. This study's search in PBEsol hadn't reached −2 and −3. Each form that we had reached so was also tried in PBEsol at any nearby charge where it seemed promising, and only the best were supplied.", "But for what was supplied, only its likeliest places and some random ones were calculated, so a lower one may have been missed.", "Only the nearest neighbours are listed, so longer bonds may be left out.", "Every value leaves out spin–orbit coupling, which in r²SCAN narrows the host's gap by 0.05 eV (1%).", "The host was relaxed with its symmetry kept. On a coarser k-mesh that both codes took, VASP's gap with the supercell's PAW files differs from our DFT code's in HSE06 by −0.092 eV (−1.5%), and in DD-RSH-CAM by −0.169 eV (−2.4%). The conduction-band bottom is set by our DFT code's gap, so depths below it from VASP's cells would change by as much against VASP's own.", "DD-RSH-CAM's share of exact exchange comes from the electronic permittivity in r²SCAN, and wasn't made self-consistent. Fitted to the screening in the random-phase approximation on r²SCAN's bands, its inverse range is 1.53 Å⁻¹.", "The search can still miss a lower structure. In 91 settled defects of a random sample, twelve further random starting structures at each charge that they held lowered the least energy at some Fermi level by over 0.1 eV in 11, in r²SCAN's first supercell. The median of those falls was 0.4 eV (17% of the gap), and the largest 1.9 eV. Counting unstable charges too, 27 of 424 states fell by over 0.1 eV. This record's values include no such further random structures.", "To scale any error here, 0.1 eV is 1.6% of this crystal's gap in HSE06. The tests and other runs of ours that the methods' notes cite mostly used earlier builds of the programs."], "on r²SCAN": ["Aligned by the mean electrostatic potential, HSE06's valence-band top lies 0.73 eV below r²SCAN's, and its conduction-band bottom 0.46 eV above r²SCAN's, whose gap is 4.90 eV with the supercell's settings. Unless it is said below, a deep level stays put while those edges move, so its depth changes by that edge's shift.", "With r²SCAN, VASP also relaxed the states that are stable or nearly so in a larger supercell, of 192 atoms whose images lie 14.3 Å apart, and corrected them likewise. That changed their energies by +0.01 eV at +1, +0.01 eV at 0, +0.02 eV at −1, 0.00 eV at −2 and +0.02 eV at −3. The results include those changes, while the structures and the relaxation that follows a capture are the first cell's. Any other charge takes the change of the nearest one that was repeated. Counting from the valence-band top, the first cell alone gave (+1/−1) at 3.91 eV; (−1/−3) at 5.84 eV. Not all of that is settled.", "The level (+1/−1) takes more than one electron at once (negative U), and there the charge 0 lies 1.37 eV higher.", "At a charge of +1, it has 1 O at 0.98 Å. At a charge of −1, it has 2 Hf at 1.92 to 1.99 Å and 4 O at 2.10 to 2.28 Å. At a charge of −3, it has 4 Hf at 2.04 to 2.49 Å and 3 O at 2.18 to 2.38 Å, and one O atom has moved 1.4 Å away from it.", "The following capture's numbers are only for information, and aren't settled, since the energy of one of its two charges isn't. At a charge of −3 the defect can capture a hole from the valence-band top, which frees 5.42 eV. The atoms then move, by 4.0 amu^½ Å in mass-weighted distance, and give 0.96 eV to phonons, so the emission peaks at 4.46 eV. Of that relaxation, 0.26 eV is the correction for the cell's size, mostly for the ions' polarisation beyond it. The motion and its forces are only those within the cell. By the forces that set off that motion, the phonons' mean energy is 50 meV, and so the Huang–Rhys factor is 19. That makes the band 0.52 eV wide at half its height in the cold, and 0.60 eV at 300 K. The two states' parabolas cross 5.2 eV up, which is the classical barrier to capture without light. Any error in HSE06's gap passes into these energies. This capture is at the level (−2/−3), 5.42 eV above the valence-band top and 0.66 eV below the conduction-band bottom. That isn't among the levels above, since the state at a charge of −2 misses being stable by 0.42 eV where it comes nearest. In that state, with one unpaired electron and 64% of the atoms' spin on two Hf, it has 2 Hf at 2.01 Å and 4 O at 2.18 to 2.42 Å, and one O atom has moved 1.3 Å away from it.", "The study stops at a charge of −3, though the defect may have room for more electrons. So a level may be missing, and the formation energy too high where the Fermi level is high.", "A charge more negative than −1 would be unusual for this defect, and isn't counted. Its last electrons may be trapped on the host's atoms beside it. Whether a charge more negative than −1 is stable isn't known, since that turns on an energy that this method can't give.", "These numbers aren't settled, and are only for information. With the Fermi level at the valence-band top, the formation energy came out at 12.28 eV at a charge of −2 and 17.70 eV at −3. Counted from the valence-band top, the runs put the level (−1/−3) at 5.84 eV.", "With the Fermi level at the valence-band top, the formation energy is 3.48 eV at a charge of 0. By these runs that charge is never stable.", "H₂ is taken as no richer than at 1000 K and 1 bar, and all else is at 0 K. With the Fermi level less than 1.80 eV above the valence-band top, or less than 0.06 eV below the conduction-band bottom, its energy is below zero, so it would form until it had pushed the Fermi level back.", "HSE06 often makes so wide a gap too narrow, by a few tenths of an eV or, in the widest, by over 2 eV, so levels may lie further from one edge or both than is given, and one just inside the true gap may be missed. The edges' error also passes into the formation energies of charged states, and of those with a shallow or localised carrier.", "The chemical potentials rest on energies at 0 K in r²SCAN, by our DFT code, of the elements, the host and any competing phases, each relaxed within its symmetry and searched for lower magnetic states in small cells. Those phases were picked from lists of known and predicted crystals by earlier calculations and learned potentials' estimates, so one may have been missed. Unmeasured cells that seem to be only the host with a little of the guest weren't counted.", "Between the charges −1 and −3 this H's Bader charge changes by only 0.07 e, so the carriers that make that difference probably lie mostly on the host's atoms."], "on HSE06": ["Our DFT code then relaxed the perfect cell and six of the defect's structures in HSE06, on the same lattice. The perfect cell's atoms moved by up to 0.01 Å, which gained 0.01 eV, and the defect's structures were given the same moves beforehand. The valence-band top and the gap of 6.09 eV are HSE06's by our DFT code for the crystal's own cell, whose atoms were relaxed likewise, but on a k-mesh and with its symmetry kept. That widened the gap by 0.01 eV.", "The study in r²SCAN has these doubts. A charge more negative than −1 would be unusual for this defect, and isn't counted. Its last electrons may be trapped on the host's atoms beside it. Whether a charge more negative than −1 is stable isn't known, since that turns on an energy that this method can't give. The hybrid started only from what was supplied, and from that study's structures, so a level beside a charge of −3 isn't settled here either.", "At each structure's end our DFT code searched for a lower electronic state, with the net spin free. The atoms were held in that search, so it can miss a state that is lower only once they have moved. For the states that count it found none more than 0.03 eV lower.", "Last, this hybrid relaxed the defect straight from each supplied structure. At −2 and −3 that gave the state that counts, whose gain on relaxing is from there.", "With r²SCAN, VASP also relaxed the states that are stable or nearly so in a larger supercell, of 192 atoms whose images lie 14.3 Å apart, and corrected them likewise. That changed their energies by +0.01 eV at +1, +0.01 eV at 0, +0.02 eV at −1, 0.00 eV at −2 and +0.02 eV at −3. HSE06 wasn't run in that cell, and its energies at those charges are given the same changes. Any other charge takes the change of the nearest one that was repeated.", "As the Fermi level rises through the gap, the defect's charge seems to go from +1 to −1, then −3. (+1/−1) lies 4.05 eV above the valence-band top and 2.04 eV below the conduction-band bottom. It takes more than one electron at once (negative U), and there the charge 0 lies 1.42 eV higher. (−1/−3) isn't settled, and came out 5.94 eV above the valence-band top and 0.16 eV below the conduction-band bottom. It takes more than one electron at once (negative U), and there the charge −2 lies 0.46 eV higher.", "Counting from the valence-band top, the study from r²SCAN's energies, in HSE06's gap of 6.08 eV on r²SCAN's structure, has (+1/−1) at 3.91 eV; (−1/−3) at 5.84 eV. Not all of that study's levels are settled.", "At a charge of +1, it has 1 O at 0.97 Å. At a charge of −1, it has 2 Hf at 1.95 to 2.00 Å and 5 O at 2.10 to 2.37 Å. At a charge of −3, it has 4 Hf at 2.04 to 2.47 Å and 3 O at 2.18 to 2.36 Å, and one O atom has moved 1.4 Å away from it.", "The defect's own relaxation in HSE06 gained 0.01 eV at +1, 0.01 eV at 0, 0.02 eV at −1, 0.01 eV at −2 and 0.02 eV at −3.", "From H₂ gas at 1000 K and 1 bar, whatever else that would form, H⁺ costs −1.93 eV with the Fermi level at the valence-band top.", "The following capture's numbers are only for information, and aren't settled, since one of its two states isn't counted as stable. At a charge of −3 the defect can capture a hole from the valence-band top, which frees 5.48 eV. The atoms then move, by 4.1 amu^½ Å in mass-weighted distance, and give 1.04 eV to phonons, so the emission peaks at 4.44 eV. Of that relaxation, 0.26 eV is the correction for the cell's size, mostly for the ions' polarisation beyond it. The motion and its forces are only those within the cell. By the forces that set off that motion, the phonons' mean energy is 51 meV, and so the Huang–Rhys factor is 20. That makes the band 0.54 eV wide at half its height in the cold, and 0.62 eV at 300 K. The two states' parabolas cross 4.7 eV up, which is the classical barrier to capture without light. Any error in HSE06's gap passes into these energies. This capture is at the level (−2/−3), 5.48 eV above the valence-band top and 0.61 eV below the conduction-band bottom. That isn't among the levels above, since the state at a charge of −2 misses being stable by 0.46 eV where it comes nearest. In that state, with one unpaired electron and 56% of the atoms' spin on two Hf, it has 2 Hf at 2.01 Å and 4 O at 2.18 to 2.45 Å, and one O atom has moved 1.3 Å away from it.", "That near the conduction-band bottom, and at so high a charge, (−1/−3) may not lie in the gap at all, given the error of the correction for the cell's size. The study stops at a charge of −3, though the defect may have room for more electrons. So a level may be missing where the Fermi level is high.", "HSE06 often makes so wide a gap too narrow, by a few tenths of an eV or, in the widest, by over 2 eV, so levels may lie further from one edge or both than is given, and one just inside the true gap may be missed."], "on DD-RSH-CAM": ["Our DFT code then relaxed the perfect cell and six of the defect's structures in DD-RSH-CAM, on the same lattice. The perfect cell's atoms moved by up to 0.01 Å, which gained 0.03 eV, and the defect's structures were given the same moves beforehand. The valence-band top and the gap of 7.12 eV are DD-RSH-CAM's by our DFT code for the crystal's own cell, whose atoms were relaxed likewise, but on a k-mesh and with its symmetry kept. That widened the gap by 0.03 eV. DD-RSH-CAM's share of exact exchange falls from 100% at short range to 21% at long range, which is the inverse of the crystal's electronic permittivity, and is half way between at 0.3 Å. Where a band edge is made of d levels whose shell isn't full, DD-RSH-CAM's gap can be far too wide: by 1 to 3 eV in the monoxides from MnO to NiO (Liu et al., 2020, J. Phys.: Condens. Matter 32, 015502). In our tests it is 0.7 eV too wide in TiO₂, whose shell is empty, and in LiCoO₂, whose cobalt has no moment, it is 6.5 eV where HSE06 gives 4.2.", "The study in r²SCAN has these doubts. A charge more negative than −1 would be unusual for this defect, and isn't counted. Its last electrons may be trapped on the host's atoms beside it. Whether a charge more negative than −1 is stable isn't known, since that turns on an energy that this method can't give. The hybrid started only from what was supplied, and from that study's structures, so a level beside a charge of −3 isn't settled here either.", "At each structure's end our DFT code searched for a lower electronic state, with the net spin free. The atoms were held in that search, so it can miss a state that is lower only once they have moved. For the states that count it found none more than 0.03 eV lower.", "Last, this hybrid relaxed the defect straight from each supplied structure. At −2 and −3 that gave the state that counts, whose gain on relaxing is from there.", "With r²SCAN, VASP also relaxed the states that are stable or nearly so in a larger supercell, of 192 atoms whose images lie 14.3 Å apart, and corrected them likewise. That changed their energies by +0.01 eV at +1, +0.01 eV at 0, +0.02 eV at −1, 0.00 eV at −2 and +0.02 eV at −3. DD-RSH-CAM wasn't run in that cell, and its energies at those charges are given the same changes. Any other charge takes the change of the nearest one that was repeated.", "As the Fermi level rises through the gap, the defect's charge seems to go from +1 to −1, then −3. (+1/−1) lies 4.76 eV above the valence-band top and 2.36 eV below the conduction-band bottom. It takes more than one electron at once (negative U), and there the charge 0 lies 1.44 eV higher. (−1/−3) isn't settled, and came out 6.63 eV above the valence-band top and 0.49 eV below the conduction-band bottom. It takes more than one electron at once (negative U), and there the charge −2 lies 0.48 eV higher.", "Counting from the valence-band top, the study from r²SCAN's energies, in HSE06's gap of 6.1 eV, has (+1/−1) at 3.91 eV; (−1/−3) at 5.84 eV. That puts (+1/−1) 2.17 eV and (−1/−3) 0.25 eV below HSE06's conduction-band bottom. Not all of that study's levels are settled.", "At a charge of +1, it has 1 O at 0.95 Å. At a charge of −1, it has 2 Hf at 1.96 to 2.01 Å and 5 O at 2.11 to 2.36 Å. At a charge of −3, it has 4 Hf at 2.05 to 2.45 Å and 3 O at 2.19 to 2.36 Å, and one O atom has moved 1.4 Å away from it.", "The defect's own relaxation in DD-RSH-CAM gained 0.03 eV at +1, 0.02 eV at 0, 0.02 eV at −1, 0.02 eV at −2 and 0.02 eV at −3.", "From H₂ gas at 1000 K and 1 bar, whatever else that would form, H⁺ costs −2.69 eV with the Fermi level at the valence-band top.", "The following capture's numbers are only for information, and aren't settled, since one of its two states isn't counted as stable. At a charge of −3 the defect can capture a hole from the valence-band top, which frees 6.16 eV. The atoms then move, by 4.0 amu^½ Å in mass-weighted distance, and give 1.05 eV to phonons, so the emission peaks at 5.11 eV. Of that relaxation, 0.27 eV is the correction for the cell's size, mostly for the ions' polarisation beyond it. The motion and its forces are only those within the cell. By the forces that set off that motion, the phonons' mean energy is 54 meV, and so the Huang–Rhys factor is 20. That makes the band 0.56 eV wide at half its height in the cold, and 0.63 eV at 300 K. The two states' parabolas cross 6.2 eV up, which is the classical barrier to capture without light. Any error in DD-RSH-CAM's gap passes into these energies. This capture is at the level (−2/−3), 6.16 eV above the valence-band top and 0.96 eV below the conduction-band bottom. That isn't among the levels above, since the state at a charge of −2 misses being stable by 0.48 eV where it comes nearest. In that state, with one unpaired electron and 56% of the atoms' spin on two Hf, it has 2 Hf at 2.03 Å and 4 O at 2.19 to 2.46 Å, and one O atom has moved 1.3 Å away from it.", "The study stops at a charge of −3, though the defect may have room for more electrons. So a level may be missing where the Fermi level is high."]}, "run_times": ["HSE06 single point, with a search for lower states, in our DFT code (96 atoms): 19 s on one H200.", "HSE06 relaxation, with a search for lower states, in our DFT code, 5 runs (96 to 97 atoms): 15 to 36 s each on one H200.", "HSE06 band edges of the host in our DFT code (12 atoms): 23 s on 16 vCPUs (AMD EPYC).", "HSE06 relaxation of the host's own cell in our DFT code (12 atoms): 108 s on 8 vCPUs (Intel Xeon).", "HSE06 band edges of the host in our DFT code (12 atoms): 85 s on 8 vCPUs (Intel Xeon).", "DD-RSH-CAM single point, with a search for lower states, in our DFT code (96 atoms): 39 s on one H200.", "DD-RSH-CAM relaxation, with a search for lower states, in our DFT code, 5 runs (96 to 97 atoms): 25 to 53 s each on one H200.", "DD-RSH-CAM band edges of the host in our DFT code (12 atoms): 36 s on 16 vCPUs (AMD EPYC).", "DD-RSH-CAM relaxation of the host's own cell in our DFT code (12 atoms): 129 s on 8 vCPUs (AMD EPYC).", "DD-RSH-CAM band edges of the host in our DFT code (12 atoms): 186 s on 8 vCPUs (Intel Xeon).", "HSE06 relaxation, with a search for lower states, in our DFT code, 2 runs (97 atoms): 30 to 36 s each on one H100.", "HSE06 single point of a reference in our DFT code (2 atoms): 5 s on 8 vCPUs (AMD EPYC).", "HSE06 single point, with a search for lower states, in our DFT code (97 atoms): 21 s on one H100.", "DD-RSH-CAM relaxation, with a search for lower states, in our DFT code, 2 runs (97 atoms): 42 to 83 s each on one H100.", "DD-RSH-CAM single point of a reference in our DFT code (2 atoms): 5 s on 8 vCPUs (AMD EPYC).", "DD-RSH-CAM single point, with a search for lower states, in our DFT code (97 atoms): 32 s on one H100.", "r²SCAN single point, with a search for lower states, in our DFT code, 4 runs (96 to 97 atoms): 75 to 323 s each on 8 vCPUs (AMD EPYC, AMD EPYC 9755).", "r²SCAN single point of a reference in our DFT code (2 atoms): 4 s on 8 vCPUs (AMD EPYC)."]}